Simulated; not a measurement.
{"formula": "LaPdCuGe2", "space_group": "P4/nmm", "property": "optical response and colour of a metal", "method": {"name": "r²SCAN", "program": "dft", "known_error": "In our tests on 21 metals, its reflectance near 633 nm missed the measured one by 4 percentage points in the median, but by 19 to 28 in copper, TiN and AuAl₂, and in an earlier test by 38 in VN."}, "notes": ["The spectrum is that of independent particles, without local fields or spin–orbit coupling. The free electrons' damping isn't calculated, but taken as 0.1 eV. The transitions between bands are smeared by 0.1 eV, and their lifetimes, which would smooth peaks and dips, are left out.", "A reflectance is a flat surface's at normal incidence, and the colour is that of its mirror reflection in daylight. They and ε are means over polarisations. The film is free-standing and has that mean ε, and the sunlight is AM1.5G. The sphere is far smaller than the wavelength, and a value for a range is a mean over photon energy.", "r²SCAN puts the filled d bands of Cu too high, so any transitions from them begin too low, in a true metal by some tenths of an eV. r²SCAN misplaces the f levels of La, so the transitions from or to them are unreliable.", "The lowest plasmon is taken as the first energy at which ε₁ rises through zero with an ε₂ under 2, or under 5 if that zero is sharp. The strongest peak of energy loss can lie far higher. Over 8 eV ε₁ often grazes zero, so the plasmon can be many eV wide, and another zero could have counted. Its energy hasn't been tested against measurement."], "structure": {"origin_choice": 2, "cell": {"a": 4.298, "c": 10.229}, "sites": [["La", "2c", 0.25, 0.25, 0.2424], ["Pd", "2c", 0.25, 0.25, 0.6293], ["Cu", "2a", 0.75, 0.25, 0], ["Ge", "2b", 0.75, 0.25, 0.5], ["Ge", "2c", 0.25, 0.25, 0.8753]], "relaxed_in": "r²SCAN", "starting_structure": "a calculated one from the Open Quantum Materials Database"}, "values": {"unscreened_plasma_energy_of_free_electrons_eV": 5.0, "least_unscreened_plasma_energy_over_polarisations_eV": 3.98, "polarisation_of_plasmon_and_onset": "across c", "lowest_plasmon_eV": 13.79, "interband_onset_eV": null, "reflectance_percent": {"450 nm": 41, "550 nm": 45, "633 nm": 49, "650 nm": 49}, "permittivity_at_633_nm": {"ε1": -1.3, "ε2": 14}, "interband_ε2": {"0.5 eV": 58, "0.75 eV": 31, "1 eV": 24, "1.25 eV": 16, "1.5 eV": 13, "2 eV": 14, "3 eV": 12, "5 eV": 7.3}, "plasmonic_quality_−ε1/ε2_at_633_nm": 0.09, "colour_CIELAB": {"L*": 74, "a*": 2, "b*": 5, "C*": 6}, "sunlight_absorbed_by_an_opaque_piece_percent": 42, "daylight_through_a_10_nm_film_percent": 35, "width_of_hyperbolic_range_eV": 0.0, "absorption_of_a_small_sphere_in_water_um2_per_um3": {"400 to 700 nm": 19, "700 to 1350 nm": 8.1}, "mean_interband_ε2_from_800_to_2500_nm": 25}, "ground_state": {"method": "r²SCAN", "program": "dft", "energy_above_hull_meV_per_atom": 21, "magnetic_order": "none"}, "notes_on_the_results": {"notes": ["The free electrons' plasma energy is 5.00 eV (5.4 across c and 4.0 along c). The plasmon is given for light polarised across c, where the crystal conducts best. That polarisation's ε₁ first rises through zero at 2.69 eV, but with an ε₂ of 11 that is too damped to count as a plasmon. The lowest zero that is sharp, or has little loss, is the plasmon at 13.79 eV.", "For light polarised across c, the ε₂ of the transitions between bands is already over 1 at 0.3 eV, the lowest energy that is looked at, so no onset is given. A clear window, in which it stays under 1 just above the plasmon, is looked for only where the plasmon lies under 5 eV.", "At 633 nm, by axis, ε is −2.6 + 16i across c and 1.3 + 10i along c. Depending on the polarisation, it reflects 54% across c and 40% along c, a contrast of 14 points.", "The absorption of a small sphere of it in water has no strong, clear peak between 0.5 and 5 eV, but rises to 61 μm² per μm³ by 5 eV. The sphere's plasmon needs ε₁ near −3.5 and a small ε₂.", "From 1.85 eV to 2.69 eV, ε₁ is negative for one polarisation and positive for another, and that is the widest of several such stretches. But to count as hyperbolic it has to be larger in size than ε₂ in both, and no such range is 0.05 eV wide. Within that stretch it comes nearest at 2.17 eV, where ε is −2.6 + 12i across c and 2.1 + 11i along c."]}, "run_times": {"this_property": ["r²SCAN single point with independent-particle optics (10 atoms, 294 k-points, 147-point k-mesh for the optics, 168 bands, k·p interpolation between the k-points): 1.9 min on 4 vCPUs (Intel Xeon)."]}}